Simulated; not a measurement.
{"formula": "Hf4NiGe4", "space_group": "C2/m", "property": "plasma frequency and Fermi velocity", "method": {"name": "r²SCAN", "program": "The DFT code and BoltzTraP2 26.3.1", "known_error": "In our tests on 28 metals, its plasma frequencies missed the measured ones by 13% in the median and were mostly too high, most of all in the magnets Fe and FeSn, at 1.7 and 2.6 times the measured."}, "notes": ["BoltzTraP2 interpolated the bands from 392 irreducible k-points. The sums over the Fermi surface are at 300 K, without spin–orbit coupling. The plasma frequency is Drude's, unscreened. All electrons are taken to have one mean free path λ, which isn't calculated. Correlations that make electrons heavier are left out."], "structure": {"cell": {"a": 9.87, "b": 3.751, "c": 8.854, "beta": 109.73}, "sites": [["Hf", "4i", 0.1042, 0, 0.3787], ["Hf", "4i", 0.2482, 0, 0.8481], ["Ni", "2a", 0, 0, 0], ["Ge", "4i", 0.3758, 0, 0.3867], ["Ge", "4i", 0.4651, 0, 0.1448]], "relaxed_in": "r²SCAN", "starting_structure": "a calculated one, made by putting other elements into a structure from the Materials Project or the Crystallography Open Database and relaxing it with the learned potential PET-OMat"}, "values": {"plasma_frequency_eV": 3.12, "rms_fermi_velocity_1e5_m_per_s": 3.6, "resistivity_times_mean_free_path_1e-16_ohm_m2": 19.9, "lowest_plasma_frequency_eV": 3.01, "highest_plasma_frequency_eV": 3.3, "resistivity_times_mean_free_path_along_best_axis_1e-16_ohm_m2": 17.3, "resistivity_times_mean_free_path_along_worst_axis_1e-16_ohm_m2": 24.2}, "ground_state": {"method": "r²SCAN", "program": "dft", "energy_above_hull_meV_per_atom": 43, "magnetic_order": "none"}, "notes_on_the_results": {"notes": ["The plasma frequency is 3.30 eV along b, 3.04 at 16° from the normal to the bc plane and 3.01 at 16° from c, with a root mean square of 3.12. On their own k-mesh, these sums have 0.49 states per eV and atom at the Fermi level.", "The resistivity times λ is 17.3 × 10⁻¹⁶ Ω m² along b, 19.5 at 9° from [101] and 24.2 at 3° from [10−1], with a harmonic mean of 19.9."]}, "run_times": {"this_property": ["r²SCAN single point with band energies, 3 runs (9 atoms, 288 k-points): from 10 s (bands at 134 k-points) to 21 s (bands at 392 k-points) on 16 vCPUs (AMD EPYC), summing to 51 s.", "BoltzTraP2, band interpolation and Boltzmann transport, 2 runs (9 atoms, 5 bands): 3 s (134 irreducible k-points) and 3 s (392 irreducible k-points) on 4 vCPUs (AMD EPYC).", "Together these used 14 vCPU-minutes."]}}